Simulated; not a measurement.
{"formula": "La3CuAl2O9", "space_group": "P-3m1", "property": "effective masses", "method": {"name": "r²SCAN without spin–orbit coupling or phonons, as the bare bands' conductivity masses, averaged over each edge's carriers at 300 K", "program": "The DFT code and BoltzTraP2 26.3.1", "known_error": "We have no test on magnets, whose masses depend strongly on the functional."}, "notes": ["A carrier's mass is the harmonic mean over directions.", "The distance to the next band is the least at one k-point, among the states within 0.1 eV of the edge.", "The masses are averaged over magnetic domains.", "The moments are held in their order, which a real crystal may have lost at 300 K. Another order, even of nearly the same energy, can halve or double a heavy mass.", "The remaining notes are on the crystal's structure and ground state.", "r²SCAN can choose the wrong magnetic order, or give one to a crystal that really has none."], "caution": "Some of these results are doubtful; see the notes after them.", "values": {"electron_mass_mₑ": 2.2, "electron_masses_by_direction_mₑ": {"in the ab plane": 2.0, "along c": 2.6}, "electron_density_of_states_mass_mₑ": 2.1, "effective_density_of_conduction_states_at_300_K_per_cm3": 7.5e+19, "distance_to_the_next_conduction_band_of_its_spin_eV": 0.23, "hole_mass_mₑ": 1.7, "hole_masses_by_direction_mₑ": {"in the ab plane": 1.3, "along c": 4.3}, "hole_density_of_states_mass_mₑ": 3.5, "effective_density_of_valence_states_at_300_K_per_cm3": 1.6e+20, "distance_to_the_next_valence_band_of_its_spin_eV": 0.17}, "structure": {"cell": {"a": 5.387, "c": 6.606}, "sites": [["La", "1a", 0, 0, 0], ["La", "2d", "1/3", "2/3", 0.3396], ["Cu", "1b", 0, 0, 0.5], ["Al", "2d", "1/3", "2/3", 0.8409], ["O", "3e", 0.5, 0, 0], ["O", "6i", 0.1701, 0.8299, 0.6707]], "relaxed_in": "r²SCAN", "starting_structure": "a calculated one from the Alexandria database"}, "ground_state": {"method": "r²SCAN", "program": "dft", "energy_above_hull_meV_per_atom": 45, "magnetic_order": "antiferromagnetic"}, "notes_on_the_results": {"notes": ["The gap of these bands, 1.06 eV, is well under HSE06's, 2.45, but HSE06 can overstate the gaps of such compounds, so either may be the nearer.", "The magnetic cell is twice as large as the crystal's primitive cell. That folds the bands, so the next band can be the same one, brought from another wavevector.", "The remaining notes are on the crystal's structure and ground state.", "A non-collinear magnetic order, of which none was calculated, is likely to be lower.", "Without a U, the gap in r²SCAN of a compound with moments on an open d shell can be several times too narrow."]}, "run_times": {"this_property": ["r²SCAN single point with band energies, 5 runs (30 atoms, 120 k-points, spin-polarised): from 31 s (bands at 53 k-points) to 83 s (bands at 320 k-points) on 16 vCPUs (AMD EPYC), summing to 5.4 min.", "BoltzTraP2, band interpolation and Boltzmann transport (30 atoms, 16 bands, 565 irreducible k-points): 8 s on 4 vCPUs (AMD EPYC).", "Together these used 87 vCPU-minutes."]}}